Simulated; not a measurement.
{"material": "A free film of rutile (P4₂/mnm) TiO2 with (001) faces, 3 layers of cations thick, at its crystal's own lattice, bare", "series": ["A free film of rutile (P4₂/mnm) TiO2 with (001) faces, at its crystal's own lattice, bare. What changes is the thickness.", "A free film of a compound in the phase rutile (P4₂/mnm) with (001) faces, 3 layers of cations thick, at its crystal's own lattice, bare. What changes is the compound."], "method": "Plane-wave PAW DFT in VASP 6.6.1, with static nuclei and a 600 eV cutoff, on a neutral periodic film of Ti3O6 with 14 Å of vacuum and a dipole correction. It was cut from the crystal's r²SCAN+rVV10 structure (indexed on a cell of 4.584, 4.584 and 2.951 Å at 90.0°, 90.0° and 90.0°), with a face of 4.584 × 4.584 Å at 90.0°. Energies are on a 2×2 k-mesh that is shifted off Γ. Levels are on a 4×4 one with Γ, which can miss a band's edge, and so are HSE06's energies, as differences from r²SCAN+rVV10's. One-shot HSE06 is HSE06's energy and levels on r²SCAN+rVV10's orbitals, without self-consistency. There is no vibrational energy, substrate or electrode. The learned potential PET-MAD, with an electrostatic term of ours, relaxed 160 arrangements of a face on 1 cut between the layers of cations, with the inside held, and then 16 whole films. It also relaxed 1 start made from the forms that like films take at another thickness or strain, in a smaller cell or in a like compound. With steps from PET-MAD, r²SCAN+rVV10 relaxed 3 structures, and this is the lowest that keeps the phase. The others ended -0.97 and -0.97 eV from it. No larger cell was searched, and no other phase unless this film or a like one fell into it. It was held to the symmetry that it was cut with. The other functionals' values are single points on that structure and on its crystal's. By our own marks, a film keeps its phase if at most a twentieth of its middle layers' bonds break, as few are new, and as vectors they lie within 0.35 Å of the crystal's on average. A bond that moves by over 1.2 Å counts as broken.", "known_errors": ["r²SCAN+rVV10's bare surface energies, as means over Wulff shapes, against 17 measured on oxides, nearly all by calorimetry on powders: 28% off on average (our mark is 25%), and 7 are too large in size; the changes between them are 79% off (mark 50%), and 37 of 49 go the right way. This missed our marks. The measurements disagree too: monoclinic ZrO2 has 3.45 J/m² by its heat of solution (Radha et al., 2009), and 1.93 by that of adsorbing water (Drazin and Castro, 2015).", "r²SCAN+rVV10's shifts of the outer atoms, against 18 from diffraction on TiO2, Al2O3, MgO and ZnO: 64% off on average (our mark is 40%), and 12 are too large in size; 16 of 18 have the right sign. This missed our marks.", "The crystals' ionisation energies in HSE06, one-shot or self-consistent, against 9 from photoemission on oxides and GaN: 7% off on average (our mark is 10%), and 3 are too large in size; the changes between them are 71% off (mark 50%), and 24 of 27 go the right way. This missed our marks.", "A search with twice the effort, from another seed, found a lower form, by over 0.02 J/m², in 0 of 40 bare films that keep their phase. The largest gain was 0.00 J/m², or 0% of their mean surface energy.", "The records give the forms so found, but a film with no such start may have missed as much.", "In PBEsol, Quantum ESPRESSO's energies for each area differ from VASP's by 1.1% on average, in 82 of our bare films.", "On average over the 83 of our bare TiO2 films that had both, one-shot HSE06 differs from self-consistent HSE06 by 1.2% in the energy for each area, -0.04 eV (-0.4%) in the ionisation energy and +0.40 eV (+10.1%) in the gap.", "All these functionals put the anatase, brookite and α-PbO₂-type crystals under rutile, but calorimetry has the first two 27 and 7 meV per cation over it (Ranade et al., 2002), so comparisons of TiO2's phases are biased against rutile."], "thickness_at_the_crystal's_density_nm": 0.44, "r²SCAN+rVV10_phase": "Of the 6 bonds that its middle has as cut, it has broken 0, and it has made 0 new. As vectors they lie 0.09 Å from the crystal's. The coordination there is 6.0. So it keeps its phase, but only while its symmetry is held. Without its symmetry, the lowest film that was found lies 0.97 eV a cell (324 meV per cation) lower in r²SCAN+rVV10, at the same lattice. Of the 6 bonds that that one's middle has as cut, it has broken 0, and it has made 0 new. As vectors they lie 0.44 Å from the crystal's. The coordination there is 4.6. So it has left its phase, as it was cut.", "energies": {"about": "The film's energy over that of its crystal, for the area of its two faces, so it's their mean.", "surface_energy_J_per_m2": {"r²SCAN+rVV10": 2.416, "r²SCAN": 2.22, "PBEsol": 2.081, "LDA": 2.329, "one-shot HSE06": 2.151, "HSE06": 2.157, "spread_as_percent_of_the_main_value": 14}, "the_compound's_usual_phase": "rutile (P4₂/mnm)", "the_film's_energy_over_that_phase's_crystal_meV_per_cation": {"r²SCAN+rVV10": 2112.0, "r²SCAN": 1941.4, "PBEsol": 1819.0, "LDA": 2036.2, "one-shot HSE06": 1880.8, "HSE06": 1885.5}}, "r²SCAN+rVV10_stress": {"about": "The film's stress beyond its crystal's, as the mean of its two faces. It's positive where a face would shrink, and x is along the cell's first axis.", "surface_stress_N_per_m": {"xx": 2.16, "yy": 2.16, "xy": 2.44}}, "levels_eV": {"the_top's_vacuum_over_the_bottom's": {"r²SCAN+rVV10": 0.0, "r²SCAN": 0.0, "PBEsol": 0.0, "LDA": 0.0, "HSE06": 0.0}, "about_the_edges": "Against the vacuum beside each face. The film's own edges are its last filled and first empty levels, wherever in the film they lie. The crystal's edges are those of the bulk, placed by the mean potential at the middle layers' cations, so they leave out surface states and confinement.", "the_film's_own_edges": {"r²SCAN+rVV10": {"top": {"ionisation_energy": 5.68, "electron_affinity": 3.9}, "bottom": {"ionisation_energy": 5.68, "electron_affinity": 3.9}, "gap": 1.78}, "one-shot HSE06": {"top": {"ionisation_energy": 6.38, "electron_affinity": 2.94}, "bottom": {"ionisation_energy": 6.38, "electron_affinity": 2.94}, "gap": 3.44}, "HSE06": {"top": {"ionisation_energy": 6.33, "electron_affinity": 3.33}, "bottom": {"ionisation_energy": 6.33, "electron_affinity": 3.33}, "gap": 3.0}}, "the_crystal's_edges": {"r²SCAN+rVV10": {"top": {"ionisation_energy": 5.82, "electron_affinity": 3.61}, "bottom": {"ionisation_energy": 5.82, "electron_affinity": 3.61}, "gap": 2.21}, "one-shot HSE06": {"top": {"ionisation_energy": 6.5, "electron_affinity": 2.69}, "bottom": {"ionisation_energy": 6.5, "electron_affinity": 2.69}, "gap": 3.81}, "HSE06": {"top": {"ionisation_energy": 6.53, "electron_affinity": 3.16}, "bottom": {"ionisation_energy": 6.53, "electron_affinity": 3.16}, "gap": 3.38}}}, "r²SCAN+rVV10_structure": {"about": "Coordinations are Hoppe's effective ones, with their weighted bond lengths. An anion's charge is Bader's, with its hydrogens'. A face's anions are those down to 1.2 Å under its outer layer of cations.", "space_group_within_0.05_A": "Cmmm", "its_cut_leaves_two_like_faces": true, "the_crystal": {"coordination": 6.0, "bond_A": 1.954, "bader_charge_e": 2.37, "anions": ["4 O on 3 cations at 1.95 Å, -1.18 e"]}, "layers_of_cations_from_the_top": {"coordination": [4.0, 6.0, 4.0], "bond_A": [1.849, 1.996, 1.849], "bader_charge_e": [2.22, 2.36, 2.22]}, "spacings_between_them_A": [1.349, 1.349], "their_changes_from_the_crystal's_percent": [-8.5, -8.5], "each_face's_anions_and_any_foreign_ones_inside": {"top": ["2 O on 2 cations at 1.93 Å, -1.15 e"], "bottom": ["2 O on 2 cations at 1.93 Å, -1.15 e"]}, "cell_A": [[4.584, 0.0, 0.0], [0.0, 4.584, 0.0], [0.0, 0.0, 16.9]], "fractional_positions": {"O": "0.2849 0.2849 0.5853; 0.7151 0.7151 0.5853; 0.1948 0.8052 0.5000; 0.8052 0.1948 0.5000; 0.7151 0.7151 0.4147; 0.2849 0.2849 0.4147", "Ti": "0.0000 0.0000 0.5798; 0.5000 0.5000 0.5000; 0.0000 0.0000 0.4202"}}, "run_times": ["a crystal's r²SCAN+rVV10 relaxation in VASP, with steps from PET-MAD, 2 runs (6 atoms): 218 to 370 s each on 8 vCPUs (AMD EPYC, Intel Xeon).", "a search of the faces with the learned potential PET-MAD, 2 runs (9 atoms): 57 to 88 s each on 16 vCPUs (AMD EPYC, Intel Xeon).", "a film's r²SCAN+rVV10 relaxation in VASP, with steps from PET-MAD, 3 runs (9 atoms): 182 to 1,497 s each on 8 vCPUs (AMD EPYC).", "relaxations with the learned potential PET-MAD (9 atoms): 34 s on 8 vCPUs (AMD EPYC).", "a film's single points in VASP, in r²SCAN+rVV10, r²SCAN, PBEsol and the LDA, with Bader's charges by critic2 (9 atoms): 198 s on 8 vCPUs (AMD EPYC).", "a film's one-shot HSE06 single point in VASP, after one in r²SCAN+rVV10 (9 atoms): 153 s on 16 vCPUs (AMD EPYC).", "a film's HSE06 single point in VASP, after one in r²SCAN+rVV10 (9 atoms): 1,146 s on 16 vCPUs (AMD EPYC).", "a crystal's single points in VASP, in r²SCAN+rVV10, r²SCAN, PBEsol and the LDA, with Bader's charges by critic2, 2 runs (6 atoms): 127 to 170 s each on 8 vCPUs (AMD EPYC).", "a crystal's one-shot HSE06 single point in VASP, after one in r²SCAN+rVV10 (6 atoms): 351 s on 8 vCPUs (AMD EPYC).", "a crystal's HSE06 single point in VASP, after one in r²SCAN+rVV10 (6 atoms): 2,179 s on 32 vCPUs (AMD EPYC).", "a crystal's r²SCAN+rVV10 relaxation in VASP, with steps from PET-MAD, 2 runs (12 to 24 atoms): 394 to 976 s each on 16 vCPUs (AMD EPYC, Intel Xeon)."]}